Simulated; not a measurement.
{"formula": "AcSnH", "space_group": "Cmcm", "property": "band gap", "method": {"name": "HSE06, without phonons or spin–orbit coupling, but for the values that name the coupling", "program": "dft", "known_error": "In our tests HSE06 closed several narrow gaps, of up to 0.3 eV, and an optical one of 0.75 eV. A zero can also be false where the real crystal has a lower symmetry."}, "values": {"band_gap_eV": 0.0, "band_gap_with_spin_orbit_eV": 0.0}, "structure": {"cell": {"a": 4.722, "b": 13.069, "c": 4.565}, "sites": [["Ac", "4c", 0, 0.1542, 0.25], ["Sn", "4c", 0, 0.4328, 0.25], ["H", "4c", 0, 0.742, 0.25]], "relaxed_in": "r²SCAN", "starting_structure": "a calculated one from the Alexandria database"}, "ground_state": {"method": "r²SCAN", "program": "dft", "energy_above_hull_meV_per_atom": 0, "band_gap_eV": 0.0, "band_gap_with_spin_orbit_eV": 0.0, "magnetic_order": "none"}, "notes_on_the_results": {"notes": ["When HSE06 is made self-consistent with spin–orbit coupling, there is still no gap."]}, "run_times": {"this_property": ["HSE06 single point with band energies (6 atoms, 100 k-points, bands at 7 k-points): 32 s on 16 vCPUs (Intel Xeon).", "r²SCAN+SOC single point with band energies (6 atoms, 200 k-points, with a search for the band edges over many further k-points): 1.8 min on 16 vCPUs (Intel Xeon).", "HSE06+SOC single point with band energies (6 atoms, 100 k-points, bands at 2 k-points): 2.0 h on 32 vCPUs (Intel Xeon).", "Together these used 64 vCPU-hours."]}}